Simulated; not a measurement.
{"subject": "A step of wet etching: the Si–N bond of Si(CH₃)(NH₂)₂–NHSiH₃, attacked in water by H₂F₃⁻, with 3 further water molecules", "context": "The cluster is a free molecule that stands for one site of SiCN, with no lattice to hold it. The etchant is met in concentrated HF. Clusters and etchants are crossed systematically, so this needn't be a workable etch, and one step's rate isn't a film's etch rate.", "cluster_smiles": "C[Si:1](N)(N)[NH:2][SiH3]", "etchant_smiles": "[F-:3].F.F", "numbered_atoms": "1 is the centre, 2 leaves it, and 3 or an atom like it attacks. Protons on N, O, S and halogens are free to move, so the names are of the starting forms.", "total_charge": -1, "method": {"search": "A learned potential (OrbMol-v2), with a correction for the solvent that we fitted to DFT, searched at random for the complexes, intermediates and saddles, with protons passing directly or by way of the other molecules. It kept only paths on which the named etchant breaks the named bond, though a water may bind the centre too, and which leave the cluster's other bonds whole. So an attack by another of the molecules, on another bond or on a capping group may be faster. Most of that search ran on a quicker network that we taught to copy the potential, which then refined the lowest. All structures are closed shells, so no path by way of radicals, or of the solid's own electrons and holes, was searched.", "structures_and_vibrations": "B3LYP-D4 in PySCF, in a C-PCM continuum of water with SMD's radii (but at least 2 Å for metals), then converged the lowest candidates, followed each saddle downhill to both its ends by relaxations in short steps, and gave the vibrations, by differences of its forces. Its basis is def2-SVP on H to F, and def2-TZVP on heavier atoms without the main groups' f functions, with diffuse functions on N, chalcogens and halogens. Every structure, vibration and energy here is from DFT or beyond. ", "energies": "Final energies are single points by PySCF, in the def2-TZVPD basis with density fitting, in SMD's continuum of water at 25 °C, with SMD18's radii for Br and I and at least 2 Å for each metal. Elements past Kr have def2's scalar-relativistic core potentials, and there is no other relativity, no spin–orbit coupling and no counterpoise correction. The second continuum is C-PCM, with 1.2 times the van der Waals radii (1.32 Å for H, and at least 2.4 Å for metals) and no surface tensions. The values in a vacuum are on the same structures. There most ions with two or more negative charges don't bind their last electrons, which only the basis holds in. CCSD(T) is a composite estimate of its basis limit in a vacuum, with ωB97M-V's solvation energy added: Hartree–Fock in quadruple zeta, MP2's correlation extrapolated from triple and quadruple zeta (both by PySCF), and Psi4's DLPNO-CCSD(T) less its local MP2 in triple zeta, with its normal cut-offs, but for a tight one on pairs and looser ones on triples. The bases are jun-cc-pV(n+d)Z for H, B to F and Al to Cl, cc-pwCVnZ for the d block, and aug-cc-pwCVnZ less its highest diffuse shell for the heavier p block, with core potentials from Cu on. The d block's outer cores and the heavier p block's d shells are correlated, and other cores are frozen. On 14 small reactions of ours, the local approximation was 0.014 eV (0.6% of their mean size) from canonical CCSD(T) on average, and at most 0.04 eV (3%), and bound every complex a little too weakly.", "charges_and_bond_orders": "Charges, Wiberg's bond orders (both in intrinsic atomic orbitals) and frontier levels are ωB97M-V's in SMD. Atoms are numbered by their lines in that point's own structure, and angles are in degrees.", "free_energies": "A free energy adds to each method's energy the zero-point and thermal terms of a rigid rotor and harmonic oscillator, with Grimme's free-rotor entropy for soft modes, at 1 mol/L. Each state is the lowest arrangement that was found for it, with no symmetry number or entropy of conformers, so values are for one bond. Changes of conformer and of hydrogen bonds, the moves of protons away from an intermediate's centre or within the reactants' and products' complexes, and a metal's uptake of water are all taken to be fast.", "barriers_and_rates": "The barrier is the largest rise in free energy along the path, from the separate reactants, their complex, or any intermediate that is reached before that rise's top. B3LYP-D4, with estimated thermal terms, judges which minima off the path are so reached. But where such a minimum seemed deep enough to raise the barrier, and its way in lay within about 30 kJ/mol of that top, ωB97M-V at 25 °C settles it for all methods. Every method's barrier is along the path that is lowest by ωB97M-V, which needn't be its own lowest. Rates are Eyring's, with no tunnelling or recrossing. The continuum is that of pure water at 25 °C at every temperature, which is a rough stand-in for a hot or concentrated bath, and its own entropy is counted in the energy. Bringing molecules together costs a gas's entropy here, so a barrier from the separate reactants probably grows too fast with temperature, by roughly 15 kJ/mol in 100 K, and these rates give no reliable activation energy."}, "known_errors": "These calculations missed their check against measurements, in every method. On 31 measured rates of molecules in water, ωB97M-V's barriers are 13 kJ/mol (17%) off on average, which is over a hundredfold in rate. It orders 49 of 53 clearly different pairs of molecules' rates rightly, but its differences are about as far off as the measured ones are large. Against 19 etch rates of Si, Ge and their compounds, each taken as one site's barrier, it's 27 kJ/mol (30%) off, and orders only 16 of 21 clear pairs rightly, so it doesn't predict selectivities. Its 22 activation energies are 30 kJ/mol (51%) too low on average. No molecule tested an oxidation, fluoride's attack on Si, or any bond of Si or Ge but Si–O, and nothing tested HfO₂, ZrO₂, a low-k film or any III–V compound but AlN. For Si–N bonds, ωB97M-V's barriers are 38 kJ/mol (40%) too low on average against six etch rates of silicon nitride, and they wrongly make it faster than silica in dilute HF. In our own tests, three new searches in place of the one, with an earlier and less thorough way of following them up, moved 102 barriers by 4 kJ/mol (6%) on average, 13 of them by over 10, and by at most 26. Converging and vibrating the structures again in a triple-zeta basis on every atom moved 21 smaller cases' barriers by 1.2 kJ/mol (1.4%) on average, and by at most 4. The forces leave out the grid's response. Adding it, on a finer grid, moved 34 structures' free energies by 0.3 kJ/mol on average (0.4% of a typical barrier), and by at most 3.", "separate_reactants": {"about": "The zero of every level is the cluster alone at 1 mol/L, and the etchant together with its waters at 1 mol/L, each in the continuum.", "cluster": {"centre": "Si2", "centre's_charge": 1.68, "centre's_neighbours": [{"atoms": "Si2–N5", "group": "NH(Si), which leaves", "length_ang": 1.739, "bond_order": 0.75, "charge": -1.2, "hydrogen_bonds_accepted": 0}, {"atoms": "Si2–C1", "group": "CH₃", "length_ang": 1.864, "bond_order": 0.79, "charge": -0.93, "angle_from_the_leaving_atom": 107}, {"atoms": "Si2–N3", "group": "NH₂", "length_ang": 1.724, "bond_order": 0.81, "charge": -1.04, "hydrogen_bonds_accepted": 0, "angle_from_the_leaving_atom": 103}, {"atoms": "Si2–N4", "group": "NH₂", "length_ang": 1.727, "bond_order": 0.82, "charge": -1.05, "hydrogen_bonds_accepted": 0, "angle_from_the_leaving_atom": 118}], "highest_filled_eV": -9.227, "lowest_empty_eV": 0.889}, "etchant_with_its_waters": {"molecules": "HF₂⁻ + HF + 3 H₂O", "highest_filled_eV": -11.493}}, "mechanism": "associative: the centre takes a new group, and the bond breaks afterwards", "lowest_path_found": [{"point": "the reactants' complex", "molecules": "Si₂CH₁₂N₃⁺ + HF₂⁻ + F⁻ + 3 H₂O", "free_energy_at_25_C_kJ_per_mol": {"ωB97M-V": -12.7, "PBE0-D3(BJ)": -11.4, "r²SCAN-D4": -18.9, "LC-ωPBE-D3(BJ)": -11.0, "ωB97M-V in C-PCM": 9.7}, "energy_without_thermal_terms_by_ωB97M-V_kJ_per_mol": -84.4, "centre": "Si2", "centre's_charge": 1.7, "centre's_neighbours": [{"atoms": "Si2–N5", "group": "NH(Si), which leaves", "length_ang": 1.707, "bond_order": 0.82, "charge": -1.19, "hydrogen_bonds_accepted": 0}, {"atoms": "Si2–C1", "group": "CH₃", "length_ang": 1.845, "bond_order": 0.84, "charge": -0.92, "angle_from_the_leaving_atom": 117}, {"atoms": "Si2–N3", "group": "NH₂", "length_ang": 1.695, "bond_order": 0.9, "charge": -1.04, "hydrogen_bonds_accepted": 0, "angle_from_the_leaving_atom": 109}, {"atoms": "Si2–N4", "group": "NH₃", "length_ang": 1.845, "bond_order": 0.56, "charge": -0.81, "hydrogen_bonds_accepted": 0, "angle_from_the_leaving_atom": 102}]}, {"point": "saddle 1", "what": "Between the two ends of its descents, Si2–F7 forms.", "unstable_mode_per_cm": "110i", "that_mode_mostly_changes": ["Si2–F7"], "free_energy_at_25_C_kJ_per_mol": {"ωB97M-V": 10.6, "PBE0-D3(BJ)": 19.9, "r²SCAN-D4": 9.9, "LC-ωPBE-D3(BJ)": 15.7, "ωB97M-V in C-PCM": 34.8}, "energy_without_thermal_terms_by_ωB97M-V_kJ_per_mol": -66.6, "centre": "Si2", "centre's_charge": 1.68, "centre's_neighbours": [{"atoms": "Si2–N5", "group": "NH(Si), which leaves", "length_ang": 1.714, "bond_order": 0.83, "charge": -1.17, "hydrogen_bonds_accepted": 0}, {"atoms": "Si2–C1", "group": "CH₃", "length_ang": 1.871, "bond_order": 0.81, "charge": -0.92, "angle_from_the_leaving_atom": 105}, {"atoms": "Si2–N3", "group": "NH₂", "length_ang": 1.724, "bond_order": 0.83, "charge": -0.99, "hydrogen_bonds_accepted": 1, "angle_from_the_leaving_atom": 125}, {"atoms": "Si2–N4", "group": "NH₃", "length_ang": 1.863, "bond_order": 0.55, "charge": -0.77, "hydrogen_bonds_accepted": 0, "angle_from_the_leaving_atom": 109}, {"atoms": "Si2–F7", "group": "F", "length_ang": 2.327, "bond_order": 0.15, "charge": -0.66, "hydrogen_bonds_accepted": 2, "angle_from_the_leaving_atom": 78}]}, {"point": "intermediate 1", "what": "an adduct", "molecules": "Si₂CH₁₂N₃F + HF₂⁻ + 3 H₂O", "free_energy_at_25_C_kJ_per_mol": {"ωB97M-V": -39.9, "PBE0-D3(BJ)": -30.5, "r²SCAN-D4": -42.2, "LC-ωPBE-D3(BJ)": -34.0, "ωB97M-V in C-PCM": -20.1}, "energy_without_thermal_terms_by_ωB97M-V_kJ_per_mol": -118.9, "centre": "Si2", "centre's_charge": 1.7, "centre's_neighbours": [{"atoms": "Si2–N5", "group": "NH(Si), which leaves", "length_ang": 1.755, "bond_order": 0.74, "charge": -1.16, "hydrogen_bonds_accepted": 1}, {"atoms": "Si2–C1", "group": "CH₃", "length_ang": 1.878, "bond_order": 0.78, "charge": -0.91, "angle_from_the_leaving_atom": 118}, {"atoms": "Si2–N3", "group": "NH₃", "length_ang": 2.047, "bond_order": 0.39, "charge": -0.77, "hydrogen_bonds_accepted": 0, "angle_from_the_leaving_atom": 88}, {"atoms": "Si2–N4", "group": "NH₂", "length_ang": 1.754, "bond_order": 0.76, "charge": -1.0, "hydrogen_bonds_accepted": 1, "angle_from_the_leaving_atom": 120}, {"atoms": "Si2–F7", "group": "F", "length_ang": 1.742, "bond_order": 0.46, "charge": -0.65, "hydrogen_bonds_accepted": 0, "angle_from_the_leaving_atom": 90}]}, {"point": "saddle 2", "what": "Between the two ends of its descents, H19 moves from O12 to N4 and H30 moves from F9 to O12.", "unstable_mode_per_cm": "710i", "that_mode_mostly_changes": ["N4–H19", "O12–H19"], "free_energy_at_25_C_kJ_per_mol": {"ωB97M-V": -22.5, "PBE0-D3(BJ)": -23.0, "r²SCAN-D4": -38.3, "LC-ωPBE-D3(BJ)": -23.1, "ωB97M-V in C-PCM": -4.4}, "energy_without_thermal_terms_by_ωB97M-V_kJ_per_mol": -100.4, "centre": "Si2", "centre's_charge": 1.72, "centre's_neighbours": [{"atoms": "Si2–N5", "group": "NH(Si), which leaves", "length_ang": 1.732, "bond_order": 0.79, "charge": -1.18, "hydrogen_bonds_accepted": 0}, {"atoms": "Si2–C1", "group": "CH₃", "length_ang": 1.873, "bond_order": 0.8, "charge": -0.91, "angle_from_the_leaving_atom": 123}, {"atoms": "Si2–N3", "group": "NH₃", "length_ang": 2.04, "bond_order": 0.4, "charge": -0.78, "hydrogen_bonds_accepted": 0, "angle_from_the_leaving_atom": 88}, {"atoms": "Si2–N4", "group": "NH₂", "length_ang": 1.802, "bond_order": 0.65, "charge": -0.92, "hydrogen_bonds_accepted": 1, "angle_from_the_leaving_atom": 118}, {"atoms": "Si2–F8", "group": "F", "length_ang": 1.738, "bond_order": 0.46, "charge": -0.65, "hydrogen_bonds_accepted": 0, "angle_from_the_leaving_atom": 90}], "other_changing_bonds": [{"atoms": "N4–H19", "length_ang": 1.374, "bond_order": 0.36}, {"atoms": "F9–H30", "length_ang": 1.359, "bond_order": 0.24}, {"atoms": "O12–H19", "length_ang": 1.156, "bond_order": 0.49}, {"atoms": "O12–H30", "length_ang": 1.062, "bond_order": 0.6}]}, {"point": "intermediate 2", "what": "an adduct", "molecules": "Si₂CH₁₃N₃F⁺ + 2 F⁻ + 3 H₂O", "free_energy_at_25_C_kJ_per_mol": {"ωB97M-V": -46.4, "PBE0-D3(BJ)": -40.8, "r²SCAN-D4": -53.0, "LC-ωPBE-D3(BJ)": -44.6, "ωB97M-V in C-PCM": -22.8}, "energy_without_thermal_terms_by_ωB97M-V_kJ_per_mol": -140.2, "centre": "Si2", "centre's_charge": 1.72, "centre's_neighbours": [{"atoms": "Si2–N5", "group": "NH(Si), which leaves", "length_ang": 1.737, "bond_order": 0.8, "charge": -1.16, "hydrogen_bonds_accepted": 1}, {"atoms": "Si2–C1", "group": "CH₃", "length_ang": 1.865, "bond_order": 0.81, "charge": -0.91, "angle_from_the_leaving_atom": 125}, {"atoms": "Si2–N3", "group": "NH₃", "length_ang": 1.997, "bond_order": 0.44, "charge": -0.79, "hydrogen_bonds_accepted": 0, "angle_from_the_leaving_atom": 90}, {"atoms": "Si2–N4", "group": "NH₃", "length_ang": 1.856, "bond_order": 0.58, "charge": -0.8, "hydrogen_bonds_accepted": 0, "angle_from_the_leaving_atom": 118}, {"atoms": "Si2–F9", "group": "F", "length_ang": 1.731, "bond_order": 0.47, "charge": -0.64, "hydrogen_bonds_accepted": 0, "angle_from_the_leaving_atom": 90}]}, {"point": "saddle 3", "what": "Between the two ends of its descents, Si2–F7 forms.", "unstable_mode_per_cm": "126i", "that_mode_mostly_changes": ["Si2–F7"], "free_energy_at_25_C_kJ_per_mol": {"ωB97M-V": -10.9, "PBE0-D3(BJ)": 4.0, "r²SCAN-D4": -14.1, "LC-ωPBE-D3(BJ)": -5.1, "ωB97M-V in C-PCM": 17.8}, "energy_without_thermal_terms_by_ωB97M-V_kJ_per_mol": -106.6, "centre": "Si2", "centre's_charge": 1.71, "centre's_neighbours": [{"atoms": "Si2–N5", "group": "NH(Si), which leaves", "length_ang": 1.767, "bond_order": 0.7, "charge": -1.18, "hydrogen_bonds_accepted": 1}, {"atoms": "Si2–C1", "group": "CH₃", "length_ang": 1.885, "bond_order": 0.8, "charge": -0.88, "angle_from_the_leaving_atom": 111}, {"atoms": "Si2–N3", "group": "NH₃", "length_ang": 1.963, "bond_order": 0.46, "charge": -0.77, "hydrogen_bonds_accepted": 0, "angle_from_the_leaving_atom": 93}, {"atoms": "Si2–N4", "group": "NH₃", "length_ang": 1.905, "bond_order": 0.53, "charge": -0.75, "hydrogen_bonds_accepted": 0, "angle_from_the_leaving_atom": 99}, {"atoms": "Si2–F7", "group": "F", "length_ang": 2.514, "bond_order": 0.12, "charge": -0.71, "hydrogen_bonds_accepted": 2, "angle_from_the_leaving_atom": 164}, {"atoms": "Si2–F9", "group": "F", "length_ang": 1.722, "bond_order": 0.49, "charge": -0.64, "hydrogen_bonds_accepted": 0, "angle_from_the_leaving_atom": 96}]}, {"point": "intermediate 3", "what": "an adduct", "molecules": "Si₂CH₁₃N₃F₂ + F⁻ + 3 H₂O", "free_energy_at_25_C_kJ_per_mol": {"ωB97M-V": -54.9, "PBE0-D3(BJ)": -40.6, "r²SCAN-D4": -57.8, "LC-ωPBE-D3(BJ)": -46.9, "ωB97M-V in C-PCM": -31.8}, "energy_without_thermal_terms_by_ωB97M-V_kJ_per_mol": -154.3, "centre": "Si2", "centre's_charge": 1.72, "centre's_neighbours": [{"atoms": "Si2–N5", "group": "NH(Si), which leaves", "length_ang": 1.843, "bond_order": 0.6, "charge": -1.17, "hydrogen_bonds_accepted": 1}, {"atoms": "Si2–C1", "group": "CH₃", "length_ang": 1.914, "bond_order": 0.74, "charge": -0.9, "angle_from_the_leaving_atom": 97}, {"atoms": "Si2–N3", "group": "NH₃", "length_ang": 1.991, "bond_order": 0.44, "charge": -0.76, "hydrogen_bonds_accepted": 0, "angle_from_the_leaving_atom": 90}, {"atoms": "Si2–N4", "group": "NH₃", "length_ang": 1.999, "bond_order": 0.43, "charge": -0.75, "hydrogen_bonds_accepted": 0, "angle_from_the_leaving_atom": 88}, {"atoms": "Si2–F7", "group": "F", "length_ang": 1.778, "bond_order": 0.44, "charge": -0.63, "hydrogen_bonds_accepted": 1, "angle_from_the_leaving_atom": 169}, {"atoms": "Si2–F9", "group": "F", "length_ang": 1.725, "bond_order": 0.48, "charge": -0.64, "hydrogen_bonds_accepted": 0, "angle_from_the_leaving_atom": 94}]}, {"point": "saddle 4", "what": "Between the two ends of its descents, H27 moves from O12 to N5.", "unstable_mode_per_cm": "637i", "that_mode_mostly_changes": ["O12–H27", "N5–H27"], "free_energy_at_25_C_kJ_per_mol": {"ωB97M-V": -31.3, "PBE0-D3(BJ)": -23.9, "r²SCAN-D4": -44.7, "LC-ωPBE-D3(BJ)": -28.1, "ωB97M-V in C-PCM": -7.6}, "energy_without_thermal_terms_by_ωB97M-V_kJ_per_mol": -121.2, "note": "By ωB97M-V, with the thermal terms, it lies under a neighbouring minimum, and so is no barrier from that side.", "centre": "Si2", "centre's_charge": 1.73, "centre's_neighbours": [{"atoms": "Si2–N5", "group": "NH₂(Si), which leaves", "length_ang": 1.933, "bond_order": 0.5, "charge": -1.02, "hydrogen_bonds_accepted": 0}, {"atoms": "Si2–C1", "group": "CH₃", "length_ang": 1.909, "bond_order": 0.75, "charge": -0.9, "angle_from_the_leaving_atom": 93}, {"atoms": "Si2–N3", "group": "NH₃", "length_ang": 1.98, "bond_order": 0.45, "charge": -0.77, "hydrogen_bonds_accepted": 0, "angle_from_the_leaving_atom": 90}, {"atoms": "Si2–N4", "group": "NH₃", "length_ang": 1.976, "bond_order": 0.46, "charge": -0.76, "hydrogen_bonds_accepted": 0, "angle_from_the_leaving_atom": 87}, {"atoms": "Si2–F7", "group": "F", "length_ang": 1.734, "bond_order": 0.47, "charge": -0.63, "hydrogen_bonds_accepted": 1, "angle_from_the_leaving_atom": 172}, {"atoms": "Si2–F9", "group": "F", "length_ang": 1.719, "bond_order": 0.48, "charge": -0.64, "hydrogen_bonds_accepted": 0, "angle_from_the_leaving_atom": 91}], "other_changing_bonds": [{"atoms": "N5–H27", "length_ang": 1.199, "bond_order": 0.53}, {"atoms": "O12–H27", "length_ang": 1.333, "bond_order": 0.33}]}, {"point": "intermediate 4", "what": "an adduct", "molecules": "Si₂CH₁₄N₃F₂⁺ + F⁻ + OH⁻ + 2 H₂O", "free_energy_at_25_C_kJ_per_mol": {"ωB97M-V": -25.9, "PBE0-D3(BJ)": -16.9, "r²SCAN-D4": -35.8, "LC-ωPBE-D3(BJ)": -22.0, "ωB97M-V in C-PCM": -0.2}, "energy_without_thermal_terms_by_ωB97M-V_kJ_per_mol": -123.6, "centre": "Si2", "centre's_charge": 1.73, "centre's_neighbours": [{"atoms": "Si2–N5", "group": "NH₂(Si), which leaves", "length_ang": 1.977, "bond_order": 0.46, "charge": -0.97, "hydrogen_bonds_accepted": 0}, {"atoms": "Si2–C1", "group": "CH₃", "length_ang": 1.907, "bond_order": 0.75, "charge": -0.9, "angle_from_the_leaving_atom": 92}, {"atoms": "Si2–N3", "group": "NH₃", "length_ang": 1.978, "bond_order": 0.45, "charge": -0.77, "hydrogen_bonds_accepted": 0, "angle_from_the_leaving_atom": 90}, {"atoms": "Si2–N4", "group": "NH₃", "length_ang": 1.955, "bond_order": 0.48, "charge": -0.77, "hydrogen_bonds_accepted": 0, "angle_from_the_leaving_atom": 87}, {"atoms": "Si2–F7", "group": "F", "length_ang": 1.724, "bond_order": 0.48, "charge": -0.62, "hydrogen_bonds_accepted": 1, "angle_from_the_leaving_atom": 173}, {"atoms": "Si2–F9", "group": "F", "length_ang": 1.716, "bond_order": 0.49, "charge": -0.63, "hydrogen_bonds_accepted": 0, "angle_from_the_leaving_atom": 89}]}, {"point": "saddle 5", "what": "Between the two ends of its descents, H31 moves from N4 to O12.", "unstable_mode_per_cm": "968i", "that_mode_mostly_changes": ["N4–H31", "O12–H31"], "free_energy_at_25_C_kJ_per_mol": {"ωB97M-V": -25.7, "PBE0-D3(BJ)": -17.7, "r²SCAN-D4": -37.1, "LC-ωPBE-D3(BJ)": -22.6, "ωB97M-V in C-PCM": -3.1}, "energy_without_thermal_terms_by_ωB97M-V_kJ_per_mol": -110.0, "centre": "Si2", "centre's_charge": 1.73, "centre's_neighbours": [{"atoms": "Si2–N5", "group": "NH₂(Si), which leaves", "length_ang": 2.033, "bond_order": 0.4, "charge": -0.95, "hydrogen_bonds_accepted": 0}, {"atoms": "Si2–C1", "group": "CH₃", "length_ang": 1.918, "bond_order": 0.74, "charge": -0.89, "angle_from_the_leaving_atom": 92}, {"atoms": "Si2–N3", "group": "NH₃", "length_ang": 1.993, "bond_order": 0.43, "charge": -0.77, "hydrogen_bonds_accepted": 0, "angle_from_the_leaving_atom": 86}, {"atoms": "Si2–N4", "group": "NH₂", "length_ang": 1.88, "bond_order": 0.57, "charge": -0.89, "hydrogen_bonds_accepted": 1, "angle_from_the_leaving_atom": 86}, {"atoms": "Si2–F7", "group": "F", "length_ang": 1.724, "bond_order": 0.49, "charge": -0.66, "hydrogen_bonds_accepted": 0, "angle_from_the_leaving_atom": 175}, {"atoms": "Si2–F9", "group": "F", "length_ang": 1.728, "bond_order": 0.48, "charge": -0.64, "hydrogen_bonds_accepted": 0, "angle_from_the_leaving_atom": 89}], "other_changing_bonds": [{"atoms": "N4–H31", "length_ang": 1.322, "bond_order": 0.42}, {"atoms": "O12–H31", "length_ang": 1.193, "bond_order": 0.45}]}, {"point": "intermediate 5", "what": "an adduct", "molecules": "Si₂CH₁₃N₃F₂ + F⁻ + 3 H₂O", "free_energy_at_25_C_kJ_per_mol": {"ωB97M-V": -31.6, "PBE0-D3(BJ)": -15.8, "r²SCAN-D4": -34.2, "LC-ωPBE-D3(BJ)": -21.8, "ωB97M-V in C-PCM": -9.2}, "energy_without_thermal_terms_by_ωB97M-V_kJ_per_mol": -125.6, "centre": "Si2", "centre's_charge": 1.72, "centre's_neighbours": [{"atoms": "Si2–N5", "group": "NH₂(Si), which leaves", "length_ang": 2.062, "bond_order": 0.39, "charge": -0.93, "hydrogen_bonds_accepted": 0}, {"atoms": "Si2–C1", "group": "CH₃", "length_ang": 1.912, "bond_order": 0.74, "charge": -0.91, "angle_from_the_leaving_atom": 176}, {"atoms": "Si2–N3", "group": "NH₂", "length_ang": 1.832, "bond_order": 0.64, "charge": -1.01, "hydrogen_bonds_accepted": 1, "angle_from_the_leaving_atom": 85}, {"atoms": "Si2–N4", "group": "NH₃", "length_ang": 1.994, "bond_order": 0.43, "charge": -0.77, "hydrogen_bonds_accepted": 0, "angle_from_the_leaving_atom": 86}, {"atoms": "Si2–F7", "group": "F", "length_ang": 1.731, "bond_order": 0.48, "charge": -0.64, "hydrogen_bonds_accepted": 0, "angle_from_the_leaving_atom": 85}, {"atoms": "Si2–F9", "group": "F", "length_ang": 1.756, "bond_order": 0.46, "charge": -0.63, "hydrogen_bonds_accepted": 1, "angle_from_the_leaving_atom": 83}]}, {"point": "saddle 6", "what": "Between the two ends of its descents, Si2–N5 breaks.", "unstable_mode_per_cm": "95i", "that_mode_mostly_changes": ["Si2–N5"], "free_energy_at_25_C_kJ_per_mol": {"ωB97M-V": -25.1, "PBE0-D3(BJ)": -7.5, "r²SCAN-D4": -27.4, "LC-ωPBE-D3(BJ)": -11.4, "ωB97M-V in C-PCM": -4.0}, "energy_without_thermal_terms_by_ωB97M-V_kJ_per_mol": -114.1, "centre": "Si2", "centre's_charge": 1.77, "centre's_neighbours": [{"atoms": "Si2–N5", "group": "NH₂(Si), which leaves", "length_ang": 2.626, "bond_order": 0.15, "charge": -0.99, "hydrogen_bonds_accepted": 0}, {"atoms": "Si2–C1", "group": "CH₃", "length_ang": 1.886, "bond_order": 0.76, "charge": -0.92, "angle_from_the_leaving_atom": 172}, {"atoms": "Si2–N3", "group": "NH₂", "length_ang": 1.793, "bond_order": 0.69, "charge": -1.0, "hydrogen_bonds_accepted": 1, "angle_from_the_leaving_atom": 83}, {"atoms": "Si2–N4", "group": "NH₃", "length_ang": 1.96, "bond_order": 0.46, "charge": -0.77, "hydrogen_bonds_accepted": 0, "angle_from_the_leaving_atom": 82}, {"atoms": "Si2–F7", "group": "F", "length_ang": 1.72, "bond_order": 0.5, "charge": -0.61, "hydrogen_bonds_accepted": 1, "angle_from_the_leaving_atom": 73}, {"atoms": "Si2–F9", "group": "F", "length_ang": 1.696, "bond_order": 0.53, "charge": -0.63, "hydrogen_bonds_accepted": 0, "angle_from_the_leaving_atom": 80}], "other_imaginary_modes_counted_as_real_per_cm": ["8i"]}, {"point": "the products' complex", "molecules": "SiCH₈N₂F₂ + SiH₅N + F⁻ + 3 H₂O", "free_energy_at_25_C_kJ_per_mol": {"ωB97M-V": -75.9, "PBE0-D3(BJ)": -61.1, "r²SCAN-D4": -79.0, "LC-ωPBE-D3(BJ)": -63.3, "ωB97M-V in C-PCM": -53.7}, "energy_without_thermal_terms_by_ωB97M-V_kJ_per_mol": -156.1, "centre": "Si2", "centre's_charge": 1.81, "centre's_neighbours": [{"atoms": "Si2–N5", "group": "NH₂(Si), which leaves", "length_ang": 4.496, "bond_order": 0, "charge": -1.02, "hydrogen_bonds_accepted": 1}, {"atoms": "Si2–C1", "group": "CH₃", "length_ang": 1.87, "bond_order": 0.78, "charge": -0.93}, {"atoms": "Si2–N3", "group": "NH₂", "length_ang": 1.733, "bond_order": 0.79, "charge": -1.01, "hydrogen_bonds_accepted": 1}, {"atoms": "Si2–N4", "group": "NH₃", "length_ang": 2.017, "bond_order": 0.41, "charge": -0.78, "hydrogen_bonds_accepted": 0}, {"atoms": "Si2–F7", "group": "F", "length_ang": 1.714, "bond_order": 0.5, "charge": -0.66, "hydrogen_bonds_accepted": 0}, {"atoms": "Si2–F9", "group": "F", "length_ang": 1.659, "bond_order": 0.57, "charge": -0.59, "hydrogen_bonds_accepted": 0}], "imaginary_modes_counted_as_real_per_cm": ["11i"]}], "another_path": {"mechanism": "associative: the centre takes a new group, and the bond breaks afterwards", "points": ["the reactants' complex", "saddle 1", "intermediate 1", {"point": "saddle 7", "what": "Between the two ends of its descents, H26 moves from O10 to N5 and H31 moves from F8 to O10.", "unstable_mode_per_cm": "800i", "that_mode_mostly_changes": ["N5–H26", "O10–H26"], "free_energy_at_25_C_kJ_per_mol": {"ωB97M-V": -3.2, "PBE0-D3(BJ)": -2.0, "r²SCAN-D4": -17.4, "LC-ωPBE-D3(BJ)": -4.2, "ωB97M-V in C-PCM": 18.7}, "energy_without_thermal_terms_by_ωB97M-V_kJ_per_mol": -77.0, "centre": "Si2", "centre's_charge": 1.7, "centre's_neighbours": [{"atoms": "Si2–N5", "group": "NH(Si), which leaves", "length_ang": 1.81, "bond_order": 0.63, "charge": -1.1, "hydrogen_bonds_accepted": 1}, {"atoms": "Si2–C1", "group": "CH₃", "length_ang": 1.877, "bond_order": 0.78, "charge": -0.91, "angle_from_the_leaving_atom": 115}, {"atoms": "Si2–N3", "group": "NH₂", "length_ang": 1.72, "bond_order": 0.85, "charge": -1.03, "hydrogen_bonds_accepted": 0, "angle_from_the_leaving_atom": 120}, {"atoms": "Si2–N4", "group": "NH₃", "length_ang": 2.022, "bond_order": 0.41, "charge": -0.78, "hydrogen_bonds_accepted": 0, "angle_from_the_leaving_atom": 87}, {"atoms": "Si2–F9", "group": "F", "length_ang": 1.742, "bond_order": 0.46, "charge": -0.65, "hydrogen_bonds_accepted": 0, "angle_from_the_leaving_atom": 90}], "other_changing_bonds": [{"atoms": "N5–H26", "length_ang": 1.387, "bond_order": 0.34}, {"atoms": "F8–H31", "length_ang": 1.261, "bond_order": 0.31}, {"atoms": "O10–H26", "length_ang": 1.15, "bond_order": 0.49}, {"atoms": "O10–H31", "length_ang": 1.111, "bond_order": 0.53}]}, {"point": "intermediate 6", "what": "an adduct", "molecules": "Si₂CH₁₃N₃F⁺ + 2 F⁻ + 3 H₂O", "free_energy_at_25_C_kJ_per_mol": {"ωB97M-V": -20.5, "PBE0-D3(BJ)": -13.8, "r²SCAN-D4": -26.9, "LC-ωPBE-D3(BJ)": -18.4, "ωB97M-V in C-PCM": 2.3}, "energy_without_thermal_terms_by_ωB97M-V_kJ_per_mol": -115.1, "centre": "Si2", "centre's_charge": 1.71, "centre's_neighbours": [{"atoms": "Si2–N5", "group": "NH₂(Si), which leaves", "length_ang": 1.86, "bond_order": 0.57, "charge": -0.98, "hydrogen_bonds_accepted": 0}, {"atoms": "Si2–C1", "group": "CH₃", "length_ang": 1.868, "bond_order": 0.81, "charge": -0.91, "angle_from_the_leaving_atom": 113}, {"atoms": "Si2–N3", "group": "NH₂", "length_ang": 1.73, "bond_order": 0.83, "charge": -1.0, "hydrogen_bonds_accepted": 1, "angle_from_the_leaving_atom": 119}, {"atoms": "Si2–N4", "group": "NH₃", "length_ang": 1.998, "bond_order": 0.44, "charge": -0.79, "hydrogen_bonds_accepted": 0, "angle_from_the_leaving_atom": 85}, {"atoms": "Si2–F7", "group": "F", "length_ang": 1.73, "bond_order": 0.47, "charge": -0.64, "hydrogen_bonds_accepted": 0, "angle_from_the_leaving_atom": 89}]}, {"point": "held point 1", "what": "No lower saddle was found for this part, in which Si2–N5 breaks. In its place this is the structure relaxed with Si2–N5 held apart, from which DFT falls to the bonded side when it's let go.", "force_left_on_that_bond_eV_per_ang": 0.11, "free_energy_at_25_C_kJ_per_mol": {"ωB97M-V": -14.1, "PBE0-D3(BJ)": -8.7, "r²SCAN-D4": -21.2, "LC-ωPBE-D3(BJ)": -7.6, "ωB97M-V in C-PCM": 9.1}, "energy_without_thermal_terms_by_ωB97M-V_kJ_per_mol": -86.8, "centre": "Si2", "centre's_charge": 1.84, "centre's_neighbours": [{"atoms": "Si2–N5", "group": "NH₂(Si), which leaves", "length_ang": 3.416, "bond_order": 0, "charge": -1.06, "hydrogen_bonds_accepted": 0}, {"atoms": "Si2–C1", "group": "CH₃", "length_ang": 1.833, "bond_order": 0.84, "charge": -0.94, "angle_from_the_leaving_atom": 80}, {"atoms": "Si2–N3", "group": "NH₃", "length_ang": 1.808, "bond_order": 0.62, "charge": -0.84, "hydrogen_bonds_accepted": 0, "angle_from_the_leaving_atom": 70}, {"atoms": "Si2–N4", "group": "NH₂", "length_ang": 1.704, "bond_order": 0.84, "charge": -1.02, "hydrogen_bonds_accepted": 1, "angle_from_the_leaving_atom": 75}, {"atoms": "Si2–F8", "group": "F", "length_ang": 1.623, "bond_order": 0.64, "charge": -0.58, "hydrogen_bonds_accepted": 0, "angle_from_the_leaving_atom": 170}]}, "the products' complex"]}, "net_reaction": {"about": "That bond's reaction with the neutral reagent, between separate molecules in the continuum with no explicit water, each at 1 mol/L but for water, which is pure. Against eight measured equilibria, ωB97M-V's net reactions are 28 kJ/mol (109%) too favourable for the four in which HF replaces a borate's OH, and 6 (47%) off on average for the rest. Against the NBS tables (Wagman et al., J. Phys. Chem. Ref. Data 11, Suppl. 2, 1982), ωB97M-V in SMD hydrates a lone HF 14 kJ/mol (43%) too weakly, and a water 4 kJ/mol (16%) too strongly, which by itself makes the side with HF too high.", "smiles": "C[Si](N)(N)N[SiH3] + F >> C[Si](N)(N)F + N[SiH3]", "free_energy_at_25_C_kJ_per_mol": {"ωB97M-V": -87.0, "PBE0-D3(BJ)": -81.7, "r²SCAN-D4": -90.6, "LC-ωPBE-D3(BJ)": -82.3, "CCSD(T)": -84.4, "ωB97M-V in C-PCM": -87.7}, "energy_without_thermal_terms_by_ωB97M-V_kJ_per_mol": -80.1}, "other_saddles_or_held_points": {"about": "These are the structures' own B3LYP-D4 energies, with no thermal terms, above the reactants' complex. None is on the paths above.", "list": [{"between": ["the products' complex", "intermediate 4"], "is_a_saddle": true, "energy_kJ_per_mol": 29.2, "changing_bonds_ang": ["Si–N 2.99", "N–H 1.10", "O–H 1.55"]}, {"between": ["the reactants' complex", "intermediate 2"], "is_a_saddle": true, "energy_kJ_per_mol": 30.3, "changing_bonds_ang": ["Si–F 2.37"]}]}, "starts_in_the_search": 9792, "series": ["Si–NHSiH₃, with NH₂ or CH₃ on the centre, in which what changes is the number of CH₃ groups on the centre", "Si(CH₃)(NH₂)₂–NHSiH₃ with each etchant"], "structures_ang": {"the separate cluster": ["C -0.803 -0.212 -2.099", "Si 0.226 -0.008 -0.558", "N 0.788 1.567 -0.137", "N 1.670 -0.920 -0.812", "N -0.777 -0.439 0.795", "Si -0.579 0.009 2.448", "H -1.707 0.415 -2.049", "H -0.234 0.074 -2.998", "H -1.126 -1.260 -2.221", "H 0.125 2.284 0.151", "H 1.556 1.983 -0.659", "H 1.611 -1.806 -1.311", "H 2.357 -0.991 -0.062", "H -1.529 -1.103 0.607", "H 0.823 -0.178 2.911", "H -0.931 1.430 2.718", "H -1.470 -0.845 3.276"], "the reactants' complex": ["C -0.356 0.942 -3.070", "Si 0.343 0.270 -1.501", "N 2.018 0.033 -1.605", "N -0.037 1.544 -0.222", "N -0.383 -1.132 -0.852", "Si 0.232 -2.749 -0.833", "F 0.927 0.782 2.160", "F -2.683 1.566 0.760", "F -2.791 -0.716 0.878", "O -1.164 2.281 2.985", "O 2.972 -0.629 1.309", "O -0.694 -1.303 2.645", "H -1.437 1.125 -2.959", "H 0.129 1.892 -3.348", "H -0.212 0.224 -3.893", "H 2.579 0.539 -2.286", "H 2.556 -0.217 -0.772", "H 0.404 1.285 0.703", "H -1.052 1.645 -0.019", "H -1.274 -1.014 -0.355", "H 0.712 -3.157 -2.178", "H 1.367 -2.934 0.111", "H -0.871 -3.648 -0.413", "H 0.310 2.475 -0.480", "H -2.765 0.392 0.824", "H -0.360 1.756 2.764", "H -1.776 2.079 2.248", "H 2.201 -0.103 1.651", "H 2.638 -1.536 1.239", "H -1.452 -1.144 2.050", "H -0.082 -0.551 2.461"], "saddle 1": ["C 0.102 0.119 -2.863", "Si 0.472 -0.212 -1.059", "N -0.656 -1.453 -0.661", "N -0.029 1.430 -0.335", "N 2.177 -0.358 -0.966", "Si 3.242 -0.527 0.389", "F 0.833 -0.420 1.230", "F -2.508 1.802 0.865", "F -3.223 4.030 0.771", "O 0.624 -2.763 2.406", "O -3.333 -0.423 -0.407", "O -1.168 0.421 2.809", "H -0.964 0.358 -3.011", "H 0.696 0.963 -3.249", "H 0.335 -0.767 -3.477", "H -0.526 -1.979 0.200", "H -0.882 -2.086 -1.429", "H 0.069 2.185 -1.024", "H 0.572 1.662 0.462", "H 2.645 -0.310 -1.871", "H 3.120 -1.794 1.149", "H 4.602 -0.567 -0.234", "H 3.270 0.622 1.326", "H -1.007 1.486 0.028", "H -2.912 3.061 0.812", "H 1.422 -3.261 2.176", "H 0.748 -1.884 1.966", "H -2.427 -0.802 -0.504", "H -3.162 0.422 0.063", "H -1.714 0.943 2.183", "H -0.418 0.102 2.255"], "intermediate 1": ["C 2.585 -1.050 0.326", "Si 1.337 0.253 -0.197", "N 0.304 0.024 1.555", "N 1.531 1.935 0.260", "N -0.103 -0.267 -1.054", "Si -0.368 -0.032 -2.748", "F 2.127 0.559 -1.719", "F -2.796 -1.049 0.469", "F -1.410 -2.442 1.633", "O -0.014 -3.214 -0.610", "O -0.996 3.158 -0.265", "O -2.775 1.523 1.175", "H 3.524 -0.556 0.629", "H 2.824 -1.709 -0.523", "H 2.254 -1.681 1.165", "H -2.787 0.562 0.947", "H 0.908 0.173 2.368", "H 2.241 2.455 -0.253", "H 1.584 2.183 1.247", "H -0.971 -0.378 -0.526", "H -1.780 -0.423 -3.016", "H 0.502 -0.892 -3.589", "H -0.206 1.370 -3.216", "H -2.119 -1.759 1.064", "H -0.102 -0.915 1.659", "H -0.496 -3.105 0.236", "H 0.079 -2.285 -0.909", "H -0.105 2.747 -0.127", "H -1.607 2.577 0.238", "H -2.691 1.555 2.139", "H -0.475 0.686 1.640"], "saddle 2": ["C -2.340 -2.027 0.996", "Si -0.695 -1.144 0.844", "N -1.457 -0.021 -0.679", "N -0.487 0.417 1.720", "N 0.563 -1.662 -0.228", "Si 1.937 -2.609 0.203", "F 0.581 1.690 -1.725", "F 0.076 -1.977 2.160", "F 0.953 4.061 1.267", "O -0.510 4.043 -0.973", "O 1.031 -0.462 -3.128", "O 1.397 1.753 0.689", "H -3.126 -1.318 1.306", "H -2.648 -2.448 0.024", "H -2.308 -2.844 1.731", "H -2.290 0.505 -0.399", "H -1.749 -0.616 -1.459", "H -1.281 1.059 1.656", "H 0.558 1.135 1.188", "H 0.573 -1.332 -1.195", "H 2.746 -2.780 -1.036", "H 1.597 -3.967 0.703", "H 2.820 -1.975 1.219", "H 1.985 -0.626 -3.125", "H -0.779 0.661 -1.065", "H -0.164 3.197 -1.340", "H -0.290 0.284 2.714", "H 0.913 0.385 -2.621", "H -0.007 4.139 -0.127", "H 1.234 2.764 0.972", "H 1.168 1.715 -0.293"], "intermediate 2": ["C -1.786 1.433 -1.035", "Si -1.048 0.146 0.096", "N 0.343 -0.334 -1.254", "N 0.395 0.677 1.135", "N -1.557 -1.512 0.179", "Si -2.945 -2.080 1.061", "F 1.704 2.781 0.170", "F 2.388 -1.134 0.545", "F -2.072 0.540 1.435", "O 1.409 2.225 -2.324", "O 0.809 -2.912 1.625", "O 3.802 1.105 0.261", "H -2.843 1.613 -0.790", "H -1.711 1.151 -2.096", "H -1.246 2.387 -0.909", "H 1.132 -0.854 -0.833", "H -0.041 -0.900 -2.017", "H 0.844 1.571 0.778", "H 1.167 -0.026 1.116", "H 1.547 2.499 -1.369", "H -3.147 -3.496 0.655", "H -2.731 -2.049 2.528", "H -4.193 -1.334 0.756", "H -1.251 -2.140 -0.564", "H 0.748 0.510 -1.698", "H 2.300 2.120 -2.686", "H 3.329 0.242 0.363", "H 1.484 -2.290 1.240", "H -0.029 -2.544 1.289", "H 3.073 1.771 0.235", "H 0.127 0.837 2.110"], "saddle 3": ["C -1.609 1.640 -0.826", "Si -0.622 0.302 0.061", "N 0.155 -0.344 -1.622", "N 0.970 -0.275 0.934", "N -1.603 -1.151 0.279", "Si -2.579 -1.479 1.668", "F 1.260 1.884 -0.467", "F 2.303 -1.920 -0.825", "F -0.974 1.000 1.595", "O 3.423 0.523 -1.281", "O 0.315 -3.497 0.003", "O 0.989 3.867 1.150", "H -2.654 1.570 -0.478", "H -1.610 1.539 -1.922", "H -1.244 2.646 -0.575", "H -0.567 -0.699 -2.256", "H 0.600 0.453 -2.086", "H 0.741 -0.724 1.825", "H 1.554 0.541 1.136", "H 2.657 1.078 -0.989", "H -3.260 -2.782 1.450", "H -1.730 -1.584 2.881", "H -3.635 -0.466 1.945", "H -1.999 -1.526 -0.585", "H 0.886 -1.073 -1.522", "H 3.107 -0.402 -1.155", "H 1.693 4.497 0.939", "H 1.107 -3.000 -0.322", "H -0.347 -2.792 0.157", "H 1.115 3.112 0.505", "H 1.554 -0.939 0.384"], "intermediate 3": ["C -2.217 1.475 -0.700", "Si -0.773 0.667 0.261", "N 0.018 -0.060 -1.415", "N 0.832 -0.042 1.218", "N -1.596 -0.951 0.574", "Si -2.377 -1.330 2.061", "F 0.300 2.061 -0.002", "F 2.193 -1.656 -0.651", "F -1.200 1.315 1.801", "O 4.028 0.165 -1.086", "O 0.155 -3.188 0.081", "O 2.457 2.475 -1.540", "H -1.966 2.465 -1.114", "H -3.090 1.604 -0.039", "H -2.551 0.844 -1.543", "H -0.664 -0.635 -1.916", "H 0.276 0.699 -2.051", "H 0.561 -0.584 2.042", "H 1.415 0.728 1.553", "H 3.503 0.980 -1.239", "H -2.950 -2.703 1.974", "H -1.386 -1.322 3.170", "H -3.500 -0.436 2.466", "H -2.179 -1.222 -0.222", "H 0.861 -0.649 -1.280", "H 3.348 -0.541 -0.927", "H 2.885 3.287 -1.231", "H 0.974 -2.716 -0.211", "H -0.464 -2.443 0.287", "H 1.669 2.366 -0.961", "H 1.436 -0.655 0.642"], "saddle 4": ["C -2.006 1.519 -1.152", "Si -0.502 0.990 -0.102", "N 0.193 -0.172 -1.547", "N 1.088 0.417 0.921", "N -1.433 -0.521 0.664", "Si -2.399 -0.238 2.121", "F 0.542 2.235 -0.709", "F 2.930 -0.419 -1.071", "F -0.891 1.947 1.272", "O 3.041 2.042 -1.934", "O 2.391 -2.892 -0.261", "O 0.242 -2.322 1.254", "H -2.414 0.676 -1.736", "H -1.753 2.318 -1.868", "H -2.823 1.892 -0.515", "H 1.217 -0.346 -1.489", "H -0.265 -1.086 -1.598", "H 1.331 1.125 1.616", "H 1.915 0.271 0.318", "H 2.174 2.303 -1.573", "H -3.125 -1.501 2.416", "H -1.494 0.057 3.252", "H -3.399 0.836 1.943", "H -2.044 -0.913 -0.061", "H 0.026 0.280 -2.450", "H 3.102 1.092 -1.649", "H -0.684 -1.416 0.935", "H 2.640 -1.989 -0.578", "H 1.591 -2.732 0.313", "H -0.145 -2.975 1.854", "H 0.950 -0.478 1.414"], "intermediate 4": ["C -1.987 1.564 -1.126", "Si -0.483 0.998 -0.099", "N 0.176 -0.152 -1.567", "N 1.055 0.323 0.901", "N -1.490 -0.537 0.635", "Si -2.467 -0.243 2.103", "F 0.572 2.238 -0.664", "F 2.905 -0.426 -1.148", "F -0.873 1.903 1.305", "O 3.033 2.037 -1.990", "O 2.477 -2.877 -0.192", "O 0.325 -2.366 1.282", "H -2.421 0.737 -1.714", "H -1.716 2.360 -1.837", "H -2.789 1.955 -0.481", "H 1.202 -0.331 -1.523", "H -0.284 -1.065 -1.626", "H 1.259 0.927 1.699", "H 1.903 0.271 0.316", "H 2.185 2.315 -1.597", "H -3.228 -1.490 2.368", "H -1.552 0.013 3.232", "H -3.420 0.863 1.891", "H -2.103 -0.897 -0.106", "H -0.001 0.311 -2.463", "H 3.080 1.083 -1.714", "H -0.821 -1.358 0.881", "H 2.678 -1.981 -0.557", "H 1.675 -2.728 0.395", "H 0.202 -2.798 2.139", "H 0.909 -0.650 1.257"], "saddle 5": ["C -1.189 1.431 -1.423", "Si -1.369 0.500 0.244", "N -1.105 -1.250 -0.671", "N -1.478 -0.473 1.849", "N 0.643 0.507 0.534", "Si 1.382 2.007 1.145", "F -3.075 0.343 0.048", "F 1.469 -0.936 -1.708", "F -1.471 1.966 1.153", "O 1.344 0.509 -3.847", "O 2.150 -2.701 0.169", "O 0.535 -1.922 2.243", "H -0.188 1.859 -1.590", "H -1.903 2.270 -1.449", "H -1.419 0.790 -2.290", "H -1.853 -1.394 -1.354", "H -0.206 -1.258 -1.191", "H -2.319 -1.054 1.859", "H -1.587 0.166 2.640", "H 0.615 1.123 -3.676", "H 2.856 1.848 1.080", "H 0.987 3.150 0.300", "H 0.983 2.194 2.554", "H 0.868 -0.266 1.185", "H -1.103 -2.070 -0.059", "H 1.392 -0.050 -3.020", "H 1.078 0.201 -0.359", "H 1.926 -2.057 -0.545", "H 1.590 -2.426 0.938", "H 0.893 -1.753 3.127", "H -0.445 -1.254 2.113"], "intermediate 5": ["C -1.918 -2.127 -1.246", "Si -1.147 -0.720 -0.207", "N -0.394 -1.773 1.089", "N 0.530 -0.775 -1.285", "N -0.274 0.850 0.806", "Si -1.363 2.043 1.566", "F -2.563 -0.349 0.718", "F 1.783 1.736 -0.908", "F -1.619 0.544 -1.331", "O -0.270 2.791 -2.174", "O 2.355 -1.802 1.393", "O 3.353 0.808 0.909", "H -1.198 -2.950 -1.401", "H -2.792 -2.562 -0.734", "H -2.250 -1.794 -2.243", "H 0.317 0.430 1.532", "H -0.634 -2.757 0.953", "H 1.126 -1.558 -1.009", "H 1.106 0.085 -1.230", "H -0.881 2.059 -1.959", "H -2.393 2.493 0.614", "H -0.536 3.212 1.963", "H -1.950 1.447 2.784", "H 2.792 1.195 0.176", "H -0.740 -1.541 2.023", "H 0.569 2.487 -1.745", "H 0.406 1.327 0.185", "H 1.355 -1.763 1.277", "H 2.677 -0.894 1.208", "H 4.251 0.766 0.549", "H 0.299 -0.908 -2.272"], "saddle 6": ["C -1.684 -2.564 -1.255", "Si -1.031 -1.156 -0.185", "N 0.103 -1.931 0.966", "N 0.522 -0.719 -1.299", "N -0.294 1.038 1.055", "Si -0.697 1.052 2.745", "F -1.786 0.154 -1.005", "F 2.355 1.058 -0.154", "F -2.246 -1.045 0.992", "O -0.959 2.473 -2.311", "O 2.426 -0.665 1.871", "O 1.619 3.103 -1.492", "H -2.285 -3.260 -0.646", "H -2.319 -2.210 -2.084", "H -0.860 -3.151 -1.697", "H 0.698 1.140 0.813", "H 0.621 -2.697 0.530", "H 1.073 -1.561 -1.494", "H 1.185 -0.034 -0.878", "H -0.040 2.671 -2.014", "H -2.129 1.419 2.869", "H 0.098 2.045 3.525", "H -0.468 -0.268 3.373", "H 2.211 3.184 -2.254", "H -0.377 -2.328 1.773", "H -1.212 1.660 -1.834", "H -0.817 1.722 0.508", "H 1.567 -1.106 1.610", "H 2.534 0.011 1.160", "H 1.955 2.308 -0.977", "H 0.239 -0.344 -2.208"], "the products' complex": ["C -2.342 -1.314 -2.168", "Si -1.325 -1.057 -0.620", "N -0.375 -2.263 0.185", "N 0.294 -0.615 -1.738", "N -0.004 2.233 2.145", "Si -1.595 2.836 1.807", "F -2.618 -1.276 0.483", "F 2.563 0.229 -0.281", "F -1.183 0.516 -0.115", "O 1.880 2.770 0.027", "O 1.310 -0.629 1.900", "O 3.483 -2.145 -0.875", "H -3.305 -1.800 -1.957", "H -2.551 -0.339 -2.641", "H -1.798 -1.922 -2.908", "H 0.390 2.513 3.044", "H 0.421 -2.698 -0.277", "H 0.075 0.137 -2.396", "H 0.612 -1.406 -2.306", "H 2.166 1.834 -0.122", "H -1.742 3.221 0.383", "H -1.760 4.060 2.634", "H -2.696 1.895 2.144", "H 3.146 -1.238 -0.643", "H -0.866 -2.945 0.759", "H 1.229 2.696 0.765", "H 0.194 1.239 1.995", "H 1.841 -0.270 1.145", "H 0.680 -1.232 1.442", "H 2.763 -2.741 -0.624", "H 1.112 -0.291 -1.185"], "saddle 7": ["C -0.395 -2.460 -0.917", "Si 0.774 -1.010 -0.683", "N 2.439 -1.162 -0.282", "N 0.373 -1.018 1.299", "N -0.008 0.622 -0.732", "Si -0.536 1.302 -2.267", "F -2.056 0.396 1.256", "F 1.691 1.293 2.583", "F 1.182 -0.849 -2.369", "O 1.605 2.215 0.402", "O -3.652 -0.182 -0.693", "O -0.922 1.818 3.161", "H -1.411 -2.194 -0.581", "H -0.070 -3.319 -0.307", "H -0.456 -2.787 -1.965", "H 3.154 -1.232 -0.999", "H 2.808 -1.300 0.653", "H -0.615 -0.759 1.458", "H 0.534 -1.936 1.719", "H -0.779 0.677 -0.040", "H 0.620 1.833 -3.023", "H -1.436 2.439 -1.939", "H -1.293 0.345 -3.107", "H -3.033 0.026 0.063", "H 0.932 -0.332 1.829", "H 0.894 1.503 -0.153", "H 2.476 2.144 -0.020", "H -1.377 1.298 2.449", "H -3.169 -0.824 -1.234", "H 0.033 1.646 3.007", "H 1.692 1.806 1.431"], "intermediate 6": ["C -2.431 -1.545 -0.824", "Si -0.944 -1.063 0.199", "N 0.219 -2.104 0.946", "N 0.201 -1.015 -1.437", "N -0.660 0.775 0.260", "Si -1.617 1.782 1.399", "F -1.808 -0.936 1.693", "F 1.920 1.544 0.652", "F -0.743 1.492 -2.271", "O 3.033 -0.338 -0.782", "O 1.883 -0.312 2.575", "O 1.451 2.846 -1.685", "H -2.194 -2.390 -1.491", "H -3.294 -1.819 -0.202", "H -2.729 -0.700 -1.469", "H 0.359 0.989 0.441", "H 0.883 -2.637 0.389", "H 0.143 -1.890 -1.966", "H 1.203 -0.846 -1.244", "H 3.368 -0.993 -0.153", "H -3.054 1.525 1.187", "H -1.306 3.185 1.035", "H -1.185 1.524 2.784", "H 0.627 2.368 -1.964", "H -0.084 -2.645 1.754", "H 2.664 0.392 -0.215", "H -0.785 1.146 -0.736", "H 1.353 -0.962 2.060", "H 1.962 0.445 1.946", "H 1.678 2.428 -0.823", "H -0.113 -0.247 -2.057"], "held point 1": ["C -1.986 1.572 0.553", "Si -1.644 -0.117 1.175", "N -1.257 -1.212 -0.211", "N -0.530 -0.361 2.442", "N 1.409 0.697 -0.126", "Si 2.426 1.643 0.875", "F -1.421 -0.172 -2.596", "F -3.025 -0.767 1.726", "F 1.223 -2.180 -0.503", "O -0.061 2.033 -2.544", "O 0.774 -1.653 -3.082", "O 1.075 -2.810 2.046", "H -1.060 2.045 0.196", "H -2.404 2.186 1.367", "H -2.709 1.542 -0.277", "H 0.499 2.019 -3.333", "H -1.861 -2.044 -0.199", "H 0.318 0.203 2.455", "H -0.916 -0.428 3.385", "H 1.559 -0.310 -0.248", "H 2.384 1.106 2.263", "H 1.907 3.035 0.875", "H 3.867 1.702 0.490", "H 1.023 1.117 -0.975", "H -0.263 -1.583 -0.232", "H -0.599 1.193 -2.595", "H -1.394 -0.751 -1.173", "H -0.041 -1.107 -2.983", "H 1.005 -1.888 -2.150", "H 1.207 -2.649 1.077", "H 0.495 -2.062 2.302"]}, "run_times": ["search by a learned potential (OrbMol-v2) plus a model of solvation (31 atoms): 1,385 s on 32 vCPUs (Intel Xeon).", "convergence of saddles, with the descents to their ends, by B3LYP-D4 in C-PCM water, in PySCF, 10 runs (31 atoms): 249 to 1,751 s each on 8 vCPUs (AMD EPYC, Intel Xeon).", "relaxation of the lowest candidates by B3LYP-D4 in C-PCM water, in PySCF, 8 runs (31 atoms): 398 to 736 s each on 8 vCPUs (AMD EPYC, Intel Xeon).", "vibrations by B3LYP-D4 in C-PCM water, in PySCF, 16 runs (31 atoms): 534 to 1,331 s each on 32 vCPUs (AMD EPYC, Intel Xeon).", "def2-TZVPD single points in PySCF, in four functionals in SMD water, and in ωB97M-V also in C-PCM and a vacuum, 17 runs (31 atoms): 534 to 881 s each on 8 vCPUs (AMD EPYC, Intel Xeon).", "search by a learned potential (OrbMol-v2) plus a model of solvation, 3 runs (12 to 17 atoms): 130 to 416 s each on 16 vCPUs (AMD EPYC).", "relaxation of the lowest candidates by B3LYP-D4 in C-PCM water, in PySCF, 5 runs (2 to 17 atoms): 12 to 327 s each on 4 vCPUs (AMD EPYC).", "vibrations by B3LYP-D4 in C-PCM water, in PySCF (17 atoms): 150 s on 16 vCPUs (AMD EPYC).", "vibrations by B3LYP-D4 in C-PCM water, in PySCF, 4 runs (2 to 14 atoms): 7 to 196 s each on 4 vCPUs (AMD EPYC).", "search by a learned potential (OrbMol-v2) plus a model of solvation, 2 runs (2 to 7 atoms): 11 to 22 s each on 4 vCPUs (AMD EPYC).", "def2-TZVPD single points in PySCF, in four functionals in SMD water, and in ωB97M-V also in C-PCM and a vacuum, 5 runs (2 to 17 atoms): 11 to 206 s each on 4 vCPUs (AMD EPYC)."]}